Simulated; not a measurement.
{"what": "The passage of one Cr atom through monolayer 1H-MoSe₂ with a vacancy of one Mo and all its six Se neighbours.", "series": ["Metals through monolayer 1H-MoSe₂ with a vacancy of one Mo and all its six Se neighbours (the metal changes)", "Cr through openings in monolayer 1H-MoSe₂ (the opening changes)"], "method": "Plane-wave PAW DFT in our DFT code, with a smooth cutoff about 480 eV, Gaussian smearing of 0.01 eV, a dipole correction and a search for lower electronic states at each minimum and top. Structures, and every value that names no other method, are from r²SCAN+rVV10 on Γ alone, at its own lattice constant. The values of HSE06+rVV10, rev-vdW-DF2, RPBE are single points at those structures, and not their own minima or saddles. HSE06's rVV10 has our DFT code's own fitted damping. RPBE has no dispersion. Each value under energies includes the change that r²SCAN+rVV10 gave on a Γ-centred 3×3 k-mesh. The periodic cell is neutral, with one guest, and the sheet free-standing, with no substrate, metal film or field. Energies are static, with no zero-point or thermal terms, and with collinear spin and no spin–orbit coupling.", "search": "The learned potential PET-MAD-S 1.6 proposed the structures: it dropped the atom on up to ten spots of each face (or of one, where they're alike) and put it at 16 random places in the sheet, all within 3.9 Å of the defect's middle. The minima and tops given here were then relaxed in r²SCAN+rVV10, with every atom free and the cell fixed, the tops by a climbing elastic band. The atom was also dropped into the widest channel, and straight over the potential's best landing, in r²SCAN+rVV10 itself. The path is the lowest over all those hops, which may be joined through copies by symmetry. Hops that looked far lower than the highest weren't climbed. No path was tried on which the atom stays behind in place of one of the sheet's, so a lower route may exist.", "lab_check": "The barriers are unchecked, as we found no measured one for a metal's passage through a known opening. Against related measurements, mostly on supported sheets or bulk crystals, r²SCAN+rVV10 missed two of our marks. Taking a top under the free atom's energy plus 0.3 eV as passable, it gave 4 of 5 reported outcomes (3 of them inferred with DFT's help), but not the only one that was blocked, Au at bilayer silica. For K on graphene it gave a binding 46% (0.46 eV) stronger, and a height just over 7% lower, than those on graphite, against marks of 25% and 7%. It met our marks on 6 bond lengths in graphene's holes (1.2% off on average; 4 are EXAFS fits of N-doped carbon powders) and on adatoms' sites and magnetism (5 of 6 right, but not Co's site).", "known_errors": "The search can miss a lower path or minimum. A second one, with other random starts and twice the effort, moved 5 of 58 random cases' barriers by over 0.1 eV: one down by 0.4 eV (53%), and four up by 8 to 14%. Another learned potential led DFT to a barrier over 0.1 eV lower in 2 of 27 (by 4 to 5%), and to such a deeper minimum in 1 of 28 (by 7% of its binding). Cells about twice as large moved 10 barriers by 0.05 eV on average (1.5% of their mean, but 45% of the smallest), and their binding energies by up to 7%, though the cases that depend most on the k-mesh weren't among them. In 4 cases VASP, on the same structures, differed by up to 0.02 eV in the barrier (at most 8%) and up to 0.13 eV in the binding energy (29% of that one).", "definitions": "A minimum counts if the guest has pulled none of the sheet's atoms from its place and lies within 4.7 Å of the defect's axis, or else only where no other was found. A landing is the lowest such one that an atom dropped from that side relaxed into, which can lie within the sheet, or at which the proposed paths stopped at over 2.2 Å from the middle on that side, if the way from there has the same top. A barrier is the path's top over that landing, so it leaves out the energy to get away again afterwards. The binding energy is the free atom's and the empty sheet's, less that of the deepest minimum that counts, which needn't lie on the path. A height is over the sheet's middle plane, as that lies about the atom. The solid metal is antiferromagnetic bcc Cr.", "empty_sheet": {"cell": "Mo26Se48", "unstrained_lattice_constant_A": 3.304, "faces_are_alike": true, "widest_straight_channel_radius_to_the_nuclei_A": 3.23, "cell_moment_muB": {"r²SCAN+rVV10": 4.0, "HSE06+rVV10": 4.0, "rev-vdW-DF2": 0.01, "RPBE": 4.0}, "highest_filled_and_lowest_empty_level_from_the_upper_vacuum_eV": {"r²SCAN+rVV10": [-5.34, -5.01], "HSE06+rVV10": [-5.64, -4.82]}, "about": "This is the lowest form that was found from starts near the plain cut. One whose atoms have hopped to other sites could be lower.", "largest_move_as_the_opening_relaxed_A": 0.41}, "free_atom_moment_muB": {"r²SCAN+rVV10": 6.0, "HSE06+rVV10": 6.0, "rev-vdW-DF2": 6.0, "RPBE": 6.0}, "outcome": "A trap lies on the path, out of which the atom has to climb about 0.3 eV in r²SCAN+rVV10, more than the barrier from above. In r²SCAN+rVV10 the cell's moment is 2 μB at the upper landing and 0 at the top, so the barrier assumes that the spin changes freely on the way. In r²SCAN+rVV10 the opening holds the atom 3.5 eV more tightly than the perfect sheet does, so getting away costs more than passing.", "energies": {"barrier_from_above_eV": {"r²SCAN+rVV10": 0.1, "HSE06+rVV10": 0.22, "rev-vdW-DF2": 0.1, "RPBE": 0.04}, "binding_energy_eV": {"r²SCAN+rVV10": 4.65, "HSE06+rVV10": 4.14, "rev-vdW-DF2": 4.68, "RPBE": 4.33}, "top_over_the_free_atom_eV": {"r²SCAN+rVV10": -4.27, "HSE06+rVV10": -3.56, "rev-vdW-DF2": -4.41, "RPBE": -4.1}, "top_over_the_deepest_minimum_eV": {"r²SCAN+rVV10": 0.38, "HSE06+rVV10": 0.59, "rev-vdW-DF2": 0.27, "RPBE": 0.23}, "deepest_minimum_over_the_solid_metal_eV": {"r²SCAN+rVV10": -0.9}, "top_over_the_solid_metal_eV": {"r²SCAN+rVV10": -0.53}, "deepest_minimum_over_an_adatom_on_the_perfect_sheet_eV": {"r²SCAN+rVV10": -3.5, "HSE06+rVV10": -3.11, "rev-vdW-DF2": -3.54, "RPBE": -3.68}, "top_over_an_adatom_on_the_perfect_sheet_eV": {"r²SCAN+rVV10": -3.12, "HSE06+rVV10": -2.53, "rev-vdW-DF2": -3.27, "RPBE": -3.45}}, "agreement": {"barrier_from_above": "The 4 functionals span 0.18 eV (180% of r²SCAN+rVV10's value), and agree on the sign.", "binding_energy": "The 4 functionals span 0.54 eV (12% of r²SCAN+rVV10's value), and agree on the sign.", "top_over_the_free_atom": "The 4 functionals span 0.85 eV (20% of r²SCAN+rVV10's value), and agree on the sign."}, "landing_from_above": {"height_A": 0.03, "nearest_neighbours_A": {"Se": [2.56], "Mo": [2.83, 2.84]}, "guest_hirshfeld_moment_muB": 3.95, "guest_bader_charge_e": 0.65, "sheet_bonds_opened": ["Mo–Se from 2.65 to 4.35 Å"], "largest_move_of_a_sheet_atom_A": 1.76, "cell_moment_muB": {"r²SCAN+rVV10": 2.0, "HSE06+rVV10": 2.0, "rev-vdW-DF2": 2.0, "RPBE": 2.0}, "highest_filled_and_lowest_empty_level_from_the_upper_vacuum_eV": {"r²SCAN+rVV10": [-5.42, -5.17], "HSE06+rVV10": [-5.69, -5.16]}}, "deepest_minimum": {"height_A": -0.0, "nearest_neighbours_A": {"Mo": [3.06, 3.06, 3.07, 3.07, 3.07, 3.07]}, "guest_hirshfeld_moment_muB": 4.08, "guest_bader_charge_e": 0.56, "largest_move_of_a_sheet_atom_A": 0.23, "cell_moment_muB": {"r²SCAN+rVV10": 0.0, "HSE06+rVV10": 0.0, "rev-vdW-DF2": 0.0, "RPBE": 0.0}, "highest_filled_and_lowest_empty_level_from_the_upper_vacuum_eV": {"r²SCAN+rVV10": [-5.5, -5.15], "HSE06+rVV10": [-5.72, -4.99]}}, "top_of_the_path": {"height_A": 0.36, "nearest_neighbours_A": {"Se": [2.91], "Mo": [2.99, 2.99, 3.09, 3.09, 3.1, 3.1]}, "guest_hirshfeld_moment_muB": 4.01, "guest_bader_charge_e": 0.61, "sheet_bonds_opened": ["Mo–Se from 2.65 to 3.48 Å"], "largest_move_of_a_sheet_atom_A": 0.85, "cell_moment_muB": {"r²SCAN+rVV10": 0.0, "HSE06+rVV10": 0.0, "rev-vdW-DF2": 0.0, "RPBE": 0.0}, "highest_filled_and_lowest_empty_level_from_the_upper_vacuum_eV": {"r²SCAN+rVV10": [-5.37, -5.12], "HSE06+rVV10": [-5.56, -5.13]}, "energy_of_bending_the_sheet_alone_eV": 1.08}, "lower_minimum_with_an_atom_of_the_sheet_out_of_its_place": {"under_the_deepest_that_counts_eV": 0.23, "height_A": -0.13, "from_the_axis_A": 1.18, "nearest_neighbours_A": {"Se": [2.37, 2.58, 2.78], "Mo": [2.51, 2.64]}, "sheet_bonds_opened": ["Mo–Se from 2.58 to 3.49 Å", "Mo–Se from 2.65 to 5.16 Å"], "sheet_bonds_made": ["Mo–Se from 4.78 to 2.63 Å"]}, "path": {"about": "From above to below, in r²SCAN+rVV10, without the finer mesh. Energies count from the landing from above, and the images' include the smearing's entropy.", "steps": [{"minimum_eV": 0.0, "height_A": 0.03, "nearest_neighbours_A": {"Se": [2.56], "Mo": [2.83, 2.84]}}, {"hop": "climbed", "top_eV": 0.11, "images_height_A": [0.03, 0.35, 0.36, 0.24, -0.0], "images_eV": [0.0, 0.09, 0.11, -0.05, -0.22], "images_cell_moment_muB": [2.0, 0.0, 0.0, 0.0, 0.0]}, {"minimum_eV": -0.22, "height_A": -0.0, "nearest_neighbours_A": {"Mo": [3.06, 3.06, 3.07, 3.07, 3.07, 3.07]}}, {"hop": "a copy of another by symmetry", "top_eV": 0.11, "images_height_A": [0.0, -0.24, -0.36, -0.35, -0.03], "images_eV": [-0.22, -0.05, 0.11, 0.09, 0.0], "images_cell_moment_muB": [0.0, 0.0, 0.0, 0.0, 2.0]}, {"minimum_eV": 0.0, "height_A": -0.03, "nearest_neighbours_A": {"Se": [2.56], "Mo": [2.83, 2.84]}}], "crosses_this_far_from_the_axis_A": 0.0, "higher_paths_tops_eV": [0.29]}, "structures": {"about": "Cartesian positions in Å, from r²SCAN+rVV10, of the guest and of 24 of the sheet's atoms about its way.", "cell": [[14.866, 8.583, 0.0], [-14.866, 8.583, 0.0], [0.0, 0.0, 17.0]], "empty": ["Mo 3.23 -0.29 0.00", "Se 4.89 -0.98 1.68", "Se 4.89 -0.98 -1.68", "Se -2.96 1.71 1.56", "Se -2.96 1.71 -1.56", "Mo -1.33 2.95 0.00", "Se -1.60 4.72 1.68", "Se -1.60 4.72 -1.68", "Mo 1.36 2.97 0.00", "Se 2.98 1.72 1.58", "Se 2.98 1.72 -1.58", "Se 1.60 4.74 1.69", "Se 1.60 4.74 -1.69", "Mo -1.89 -2.66 0.00", "Se 0.00 -3.44 1.58", "Se 0.00 -3.44 -1.58", "Mo 1.86 -2.65 0.00", "Se 3.29 -3.75 1.69", "Se 3.29 -3.75 -1.68", "Se -3.30 -3.76 1.69", "Se -3.30 -3.76 -1.69", "Se -4.89 -0.98 1.68", "Se -4.89 -0.98 -1.68", "Mo -3.22 -0.32 0.00"], "landing_from_above": ["Cr 0.00 0.25 0.05", "Mo 3.15 -0.29 -0.01", "Se 4.87 -0.97 1.68", "Se 4.88 -1.00 -1.67", "Se -3.02 1.68 1.63", "Se -3.03 1.68 -1.66", "Mo -1.42 2.70 -0.02", "Se -1.60 4.60 1.63", "Se -1.61 4.60 -1.66", "Mo 1.42 2.70 -0.02", "Se 3.02 1.68 1.63", "Se 3.03 1.68 -1.66", "Se 1.60 4.60 1.63", "Se 1.61 4.60 -1.66", "Mo -1.83 -2.39 0.12", "Se 0.00 -1.68 1.74", "Se 0.00 -3.29 -1.43", "Mo 1.83 -2.39 0.12", "Se 3.21 -3.72 1.68", "Se 3.21 -3.68 -1.62", "Se -3.21 -3.72 1.68", "Se -3.21 -3.68 -1.62", "Se -4.87 -0.97 1.67", "Se -4.87 -0.99 -1.67", "Mo -3.15 -0.29 -0.01"], "deepest_minimum": ["Cr 0.00 0.01 0.00", "Mo 3.06 -0.18 0.00", "Se 4.82 -0.93 1.64", "Se 4.82 -0.93 -1.64", "Se -2.99 1.72 1.65", "Se -2.99 1.72 -1.65", "Mo -1.38 2.74 0.00", "Se -1.60 4.64 1.64", "Se -1.60 4.63 -1.64", "Mo 1.38 2.74 0.00", "Se 2.99 1.73 1.65", "Se 2.99 1.73 -1.65", "Se 1.60 4.64 1.64", "Se 1.60 4.63 -1.64", "Mo -1.68 -2.56 0.00", "Se 0.00 -3.45 1.65", "Se 0.00 -3.45 -1.65", "Mo 1.68 -2.56 0.00", "Se 3.21 -3.71 1.64", "Se 3.21 -3.71 -1.64", "Se -3.21 -3.71 1.64", "Se -3.21 -3.71 -1.64", "Se -4.82 -0.93 1.64", "Se -4.82 -0.93 -1.64", "Mo -3.06 -0.18 0.00"], "top_of_the_path": ["Cr 0.00 -0.06 0.36", "Mo 3.07 -0.21 -0.01", "Se 4.82 -0.95 1.64", "Se 4.83 -0.95 -1.66", "Se -2.98 1.69 1.65", "Se -2.99 1.71 -1.64", "Mo -1.36 2.71 0.02", "Se -1.60 4.61 1.65", "Se -1.60 4.61 -1.63", "Mo 1.36 2.71 0.02", "Se 2.98 1.69 1.65", "Se 2.99 1.71 -1.64", "Se 1.60 4.61 1.65", "Se 1.60 4.61 -1.63", "Mo -1.71 -2.46 -0.05", "Se 0.00 -2.61 1.77", "Se 0.00 -3.41 -1.64", "Mo 1.71 -2.46 -0.05", "Se 3.17 -3.70 1.60", "Se 3.23 -3.72 -1.67", "Se -3.17 -3.70 1.60", "Se -3.23 -3.72 -1.67", "Se -4.82 -0.95 1.64", "Se -4.83 -0.95 -1.66", "Mo -3.07 -0.21 -0.01"]}, "run_times": ["relaxation with r²SCAN+rVV10 in our DFT code (3 atoms): 7 s on 8 vCPUs (AMD EPYC).", "starting structures, relaxed by the learned potential PET-MAD-S 1.6 (74 atoms): 54 s on 4 vCPUs (AMD EPYC).", "r²SCAN+rVV10 relaxations in our DFT code, with searches for lower electronic states, 26 runs (74 to 75 atoms): 913 to 6,642 s each on 16 vCPUs (AMD EPYC, AMD EPYC 9755, Intel Xeon).", "a search for resting places and paths, by the learned potential PET-MAD-S 1.6 (75 atoms): 167 s on 8 vCPUs (AMD EPYC).", "r²SCAN+rVV10 climbing elastic band in our DFT code, with a search for lower electronic states at its top, 2 runs (75 atoms): 1,215 to 4,336 s each on 16 vCPUs (AMD EPYC, Intel Xeon).", "single points in our DFT code, with searches for lower electronic states, by r²SCAN+rVV10, rev-vdW-DF2, RPBE, 5 runs (1 to 75 atoms): 35 to 3,854 s each on 16 vCPUs (AMD EPYC, Intel Xeon).", "HSE06+rVV10 single point in our DFT code, started from r²SCAN+rVV10's, with searches for lower electronic states, 3 runs (75 atoms): 85 to 141 s each on one H100.", "single points in our DFT code, with searches for lower electronic states, by r²SCAN+rVV10 (74 atoms): 2,804 s on 16 vCPUs (Intel Xeon).", "HSE06+rVV10 single point in our DFT code, started from r²SCAN+rVV10's, with searches for lower electronic states, 2 runs (1 to 74 atoms): 17 to 257 s each on one H200.", "r²SCAN+rVV10 relaxation of the solid metal in our DFT code (2 atoms): 10 s on 8 vCPUs (AMD EPYC)."]}